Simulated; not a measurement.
{"formula": "HfZr9In2", "space_group": "P4/mmm", "property": "relaxed structure and formation energy", "method": {"name": "r²SCAN", "program": "dft", "known_error": "On alloys and other crystals with few anions or none in our tests, it missed measured formation enthalpies by 0.05 eV per atom and volumes by 1.5% on average. Its competing phases and elements may have used any of our builds. Put on one zero, their energies agreed within 0.13 meV per atom in nine of ten, but about one magnetic run in fifty ended in another state."}, "notes": ["A learned potential took the relaxation's first steps, and DFT finished it. No distortion of lower symmetry was looked for, except any that an order of spins or orbitals brings, so the crystal may be unstable against one.", "The values with spin–orbit coupling rest on a further run, with no atom moved. All the others leave it out.", "The hull is built from a list of measured and predicted phases of these elements, in the same method. Most of those were relaxed by a learned potential and then loosely by DFT, which in a few left the potential's cell as it was.", "In our tests the cohesive energies of 22 transition metals missed by 0.4 eV per atom on average, and a compound carries its elements' errors in proportion.", "The states at the Fermi level are averaged over about 0.1 eV.", "A label such as Zr1 counts that element's sites, in the structure's order.", "The formation energy is relative to hcp Hf, ω-Zr (lower in r²SCAN than its usual form) and tetragonal In.", "Our list of phases has no other structure of this formula, so none was compared."], "values": {"formation_energy_eV_per_atom": -0.176, "energy_above_hull_meV_per_atom": 30, "cohesive_energy_eV_per_atom": 5.37, "band_gap_eV": 0.0, "states_at_fermi_level_per_eV_per_atom": 0.86, "unenhanced_sommerfeld_coefficient_mJ_per_K2_per_mol_of_atoms": 2.03, "density_g_per_cm3": 7.5, "volume_Å3_per_atom": 22.67, "magnetic_order": "none", "formation_energy_with_spin_orbit_eV_per_atom": -0.179, "band_gap_with_spin_orbit_eV": 0.0, "states_at_fermi_level_with_spin_orbit_per_eV_per_atom": 0.85, "dimensions_of_bonding": 3, "is_polar": false, "nearest_neighbours_Å": {"Zr–Zr": 3.13, "Hf–Zr": 3.17, "Zr–In": 3.17}, "neighbours": {"Hf": "12 Zr (4 at 3.17 and 8 at 3.18 Å) [cuboctahedron]", "Zr1": "4 Hf at 3.17 Å and 8 Zr at 3.18 Å [cuboctahedron]", "Zr2": "8 Zr (4 at 3.13 and 4 at 3.17 Å) and 4 In at 3.17 Å [cuboctahedron]", "Zr3": "8 Zr (4 at 3.13 and 4 at 3.22 Å) and 4 In at 3.18 Å [cuboctahedron]", "Zr4": "8 Zr (4 at 3.17, 2 at 3.18 and 2 at 3.22 Å), 2 Hf at 3.18 Å and 2 In at 3.19 Å [cuboctahedron]", "In": "12 Zr (4 at 3.17, 4 at 3.18 and 4 at 3.19 Å) [cuboctahedron]"}, "lowest_mixture_of_other_formulas": [{"formula": "Zr3In", "space_group": "Pm-3m", "share_of_atoms": 0.667, "formation_energy_eV_per_atom": -0.298, "structure_is_from": "the Materials Project"}, {"formula": "HfZr2", "space_group": "P6/mmm", "share_of_atoms": 0.25, "formation_energy_eV_per_atom": -0.03, "structure_is_from": "OQMD"}, {"formula": "Zr", "share_of_atoms": 0.083}], "energy_above_that_mixture_meV_per_atom": 30}, "structure": {"cell": {"a": 4.49, "c": 13.499}, "sites": [["Hf", "1a", 0, 0, 0], ["Zr", "1c", 0.5, 0.5, 0], ["Zr", "2e", 0, 0.5, 0.5], ["Zr", "2h", 0.5, 0.5, 0.3379], ["Zr", "4i", 0, 0.5, 0.1669], ["In", "2g", 0, 0, 0.3343]], "relaxed_in": "r²SCAN", "before_relaxation": {"source": "a calculated one from the Alexandria database", "space_group": "P4/mmm", "cell": {"a": 4.491, "c": 13.504}, "sites": [["Hf", "1a", 0, 0, 0], ["Zr", "1c", 0.5, 0.5, 0], ["Zr", "2e", 0, 0.5, 0.5], ["Zr", "2h", 0.5, 0.5, 0.337], ["Zr", "4i", 0, 0.5, 0.1663], ["In", "2g", 0, 0, 0.334]]}}, "notes_on_the_results": {"notes": ["The relaxed crystal is itself among the listed phases, one from Alexandria.", "No lower state came from starting with parallel or opposed spins."]}, "run_times": {"relaxation_and_ground_state": ["The learned potential PET-MAD, first guess at the structure, which DFT may not use (12 atoms): 13 s on 4 vCPUs (Intel Xeon).", "r²SCAN single point, 22 runs (12 atoms): from 12 s to 48 s (both of those: 128 k-points, spin-polarised, light settings) on 4 vCPUs, summing to 8.8 min.", "r²SCAN relaxation (12 atoms, 144 k-points, 5 steps): 21 s on 4 vCPUs (Intel Xeon 6975P-C).", "r²SCAN single point with band energies (12 atoms, 144 k-points, bands at 103 k-points): 25 s on 4 vCPUs (AMD EPYC 9R45).", "r²SCAN single point with density of states (12 atoms, 147 k-points, 1,176-point k-mesh for the density of states): 16 s on 4 vCPUs (AMD EPYC 9R45).", "r²SCAN+SOC single point with density of states (12 atoms, 147 k-points, 1,176-point k-mesh for the density of states): 5 s on one H100 GPU.", "Together these used 40 vCPU-minutes and 5 s of an H100."]}}